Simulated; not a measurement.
{"formula": "Ba4In2Te2Se5", "space_group": "P4/mbm", "property": "point defect", "of": {"defect": "Ni on In's site"}, "method": {"name": "r²SCAN+rVV10 supercell at one k-point, searched from several starting structures in PBEsol, corrected for its size, and set against HSE06's band edges", "program": "VASP 6.6.1, with our DFT code for the band edges and the permittivity, and pydefect 0.10.1 for the correction", "known_error": "Twenty-nine levels of Ti to Cu, nearly all in tetrahedral semiconductors, were 0.2 eV from measured ones on average, but both in gaps of over 3.5 eV were 0.8 too high; formation energies were 0.5 eV off for Schottky and Frenkel pairs, nearly all in halides, and a like calculation of neutral oxygen vacancies was 0.8 eV off."}, "notes": ["Charges from +3 to −3 were calculated, in a supercell of 52 atoms whose images lie 12.2 Å apart. There, at one mean-value k-point, away from Γ, VASP relaxed 38 defect structures with PBEsol, and then, with r²SCAN+rVV10, the best at each charge that the defect held. A relaxation stops, often at its first step in the second functional, once it is predicted to gain under 4 meV more in the first or 8 meV in the second, and that gain is counted. One that runs out of steps may have up to 50 meV left. The size correction (after Kumagai and Oba) uses a static permittivity of 13.3 to 14.2 by axis.", "The remaining notes are on the crystal's structure and ground state.", "The gap in r²SCAN+rVV10 is typically 20 to 30% too narrow, by our tests.", "With spin–orbit coupling a gap in r²SCAN+rVV10 is usually too narrow, so it needn't be nearer the real one than the gap without."], "caution": "Some of these results are doubtful; see the notes after them.", "values": {"host_band_gap_eV": 2.67, "stable_charges": [1, 0, -1, -2], "transition_levels": [{"charges": "+1/0", "above_valence_band_eV": 0.18, "below_conduction_band_eV": 2.48}, {"charges": "0/-1", "above_valence_band_eV": 0.84, "below_conduction_band_eV": 1.83}, {"charges": "-1/-2", "above_valence_band_eV": 2.18, "below_conduction_band_eV": 0.48}], "formation_energy_with_fermi_level_at_valence_band_top_eV": {"+3": 1.5, "+2": 1.3, "+1": 0.94, "0": 1.13, "-1": 1.97, "-2": 4.15, "-3": 6.95}, "formation_energy_with_fermi_level_in_mid_gap_eV": 0.63, "growth_for_these_energies": {"favours_the_defect": "most", "chemical_potentials_from_elements_at_0_K_eV": {"Ni": -0.14, "In": -0.99}, "in_equilibrium_with": ["solid BaSe from the Materials Project", "solid Ni₃Te₄ (structure by analogy)", "solid NiTe₂ from the Materials Project", "solid Ba₂In₂Se₅ from the Materials Project"]}, "unpaired_electrons": {"+1": null, "0": 3, "-1": 2, "-2": 1}, "capture_of_a_carrier": {"charge_before": 0, "captures": "electron", "zero_phonon_line_eV": 1.83, "relaxation_energy_eV": 0.4, "mean_phonon_energy_meV": 19, "huang_rhys_factor": 21.7, "classical_barrier_to_nonradiative_capture_eV": 1.26, "emission_peak_if_radiative_eV": 1.42, "emission_width_at_300_K_eV": 0.35}}, "structure": {"cell": {"a": 8.605, "c": 11.338}, "sites": [["Ba", "4e", 0, 0, 0.2867], ["Ba", "4g", 0.155, 0.655, 0], ["In", "4f", 0, 0.5, 0.345], ["Te", "4h", 0.1815, 0.6815, 0.5], ["Se", "2a", 0, 0, 0], ["Se", "8k", 0.3408, 0.8408, 0.1977]], "relaxed_in": "r²SCAN+rVV10", "starting_structure": "a calculated one from the Materials Project"}, "ground_state": {"method": "r²SCAN+rVV10", "program": "our DFT code", "energy_above_hull_meV_per_atom": 0, "magnetic_order": "none"}, "notes_on_the_results": {"notes": ["Aligned by the mean electrostatic potential, HSE06's valence-band top lies 0.30 eV below r²SCAN+rVV10's, and its conduction-band bottom 0.19 eV above r²SCAN+rVV10's, whose gap is 2.17 eV with the supercell's settings. These values leave out spin–orbit coupling, which narrows the ground state's gap by 0.14 eV. Unless it is said below, a deep level stays put while those edges move, so its depth changes by that edge's shift.", "At a charge of −1, with two unpaired electrons and 80% of the atoms' spin on one Ni, it has 2 Se at 2.36 to 2.39 Å and 2 Te at 2.68 Å, where In had 2 Se at 2.56 Å and 2 Te at 2.82 Å. At a charge of −2, with one unpaired electron and 92% of the atoms' spin on one Ni, it has 2 Se at 2.39 Å and 2 Te at 2.76 Å, where In had 2 Se at 2.56 Å and 2 Te at 2.82 Å. At a charge of 0, with three unpaired electrons and 61% of the atoms' spin on one Ni, it has 2 Se at 2.31 Å and 2 Te at 2.62 Å, where In had 2 Se at 2.56 Å and 2 Te at 2.82 Å. At a charge of +1, with two unpaired electrons and 69% of the atoms' spin on one Ni, it has 2 Se at 2.29 Å and 2 Te at 2.55 Å, where In had 2 Se at 2.56 Å and 2 Te at 2.82 Å.", "At a charge of −3 it or the atoms near it can rearrange, but the best such structure that was found misses being stable by 0.13 eV where it comes nearest: it has 1 Se at 2.52 Å, 1 In at 2.56 Å and 3 Te at 2.62 to 2.70 Å, where In had 2 Se at 2.56 Å and 2 Te at 2.82 Å (of which 1 Se is now 3.88 Å away), and lies 1.3 Å off the site.", "At a charge of 0 the defect can capture an electron from the conduction-band bottom, which frees 1.83 eV. The atoms then move, by 3.6 amu^½ Å in mass-weighted distance, and give 0.40 eV to phonons, so the emission peaks at 1.42 eV. Of that relaxation, 0.15 eV is the correction for the cell's size, mostly for the ions' polarisation beyond it. The motion and its forces are only those within the cell. By the forces that set off that motion, the phonons' mean energy is 19 meV, and so the Huang–Rhys factor is 22. That makes the band 0.20 eV wide at half its height in the cold, and 0.35 eV at 300 K. The two states' parabolas cross 1.3 eV up, which is the classical barrier to capture without light. Any error in HSE06's gap passes into these energies. Stiff modes rule the phonons' mean energy, so the Huang–Rhys factor is a lower bound. This isn't the light of a transition within Ni's own d or f shells, which wasn't calculated. The electron is taken from its band's edge, though by this method it first traps itself in this crystal, by perhaps 0.26 eV, which would lower the zero-phonon line by as much. In our tests in GaN, this method's emission peaks were 0.15 to 0.9 eV too low.", "Where Ni has a partly filled d or f shell, its levels are less sure, since r²SCAN misplaces such a shell. The spin isn't settled, since with four unpaired electrons the charge of +1 lies only about 0.09 eV higher than with two.", "With the Fermi level less than 0.70 eV below the conduction-band bottom its energy is below zero, so it would form until it had pushed the Fermi level back.", "At a charge of +3 and +2, where it isn't stable, the last carriers may be the band's own, which only so small a cell holds near the defect. The level (+1/0) lies inside r²SCAN's own valence band, and would leave the gap if it moved with that edge to HSE06's. Only the nearest neighbours are listed, so longer bonds may be left out. HSE06 often makes so wide a gap too narrow, by a few tenths of an eV or, in the widest, by over 2 eV, so levels may lie further from one edge or both than is given, and one just inside the true gap may be missed. The edges' error also passes into the formation energies of charged states, and of those with a shallow or localised carrier.", "The remaining notes are on the crystal's structure and ground state.", "The ground state's band edges weren't searched for again with spin–orbit coupling, so its gap with that may be too wide."]}, "run_times": {"this_property": ["Our DFT code, r²SCAN single point, 2 runs (26 atoms): 15 s (18 k-points) and 37 s (54 k-points) on 4 vCPUs (Intel Xeon 6975P-C).", "Our DFT code, r²SCAN single point with band energies, 3 runs (26 atoms, 18 k-points): from 27 s (bands at 4 k-points) to 97 s (bands at 16 k-points) on 4 vCPUs, summing to 2.8 min.", "Our DFT code, r²SCAN single point with band energies (26 atoms, 18 k-points, bands at 25 k-points): 4 s on one H100 GPU.", "Our DFT code, HSE06 single point with band energies (26 atoms, 18 k-points, bands at 3 k-points): 3.9 min on 32 vCPUs (AMD EPYC).", "Our DFT code, r²SCAN single point with band energies (26 atoms, 32 k-points, bands at 4 k-points): 33 s on 4 vCPUs (Intel Xeon 6975P-C).", "Our DFT code, r²SCAN DFPT Γ-point phonons, permittivity and Born charges with their ground state (26 atoms, 36 k-points, further k-points of its own for the field's response): 2.1 min on 16 vCPUs (AMD EPYC).", "pydefect, finite-size charge corrections, 53 runs: 2 to 3 s each on 4 vCPUs, summing to 1.9 min.", "Its runs, timed or not, include those on the perfect crystal, and any on an element, but not those behind its hull of competing phases."]}}